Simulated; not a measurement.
{"formula": "Li3NbO4", "space_group": "P2/c", "property": "point defect", "of": {"defect": "Mn on Li's site", "site": ["Li", "2f", 0.5, 0.8713, 0.25]}, "method": {"name": "r²SCAN supercell at one k-point, searched from several starting structures in PBEsol, relaxed in VASP, given its energies by single points in our DFT code, corrected for its size, and set against HSE06's band edges", "program": "VASP 6.6.1 for the supercells' structures, with our DFT code for their energies, our DFT code for the band edges and the permittivity, and pydefect 0.10.1 for the correction", "known_error": "Twenty-nine levels of Ti to Cu, nearly all in tetrahedral semiconductors, were 0.2 eV from measured ones on average, but both in gaps of over 3.5 eV were 0.8 too high; formation energies were 0.5 eV off for Schottky and Frenkel pairs, nearly all in halides, and a like calculation of neutral oxygen vacancies was 0.8 eV off. All those tests but the oxygen vacancies' had VASP's energies for the supercells, and not our DFT code's. The cells weren't relaxed again in our DFT code, which would usually change the energies only slightly. A capture's relaxation and emission peak are more sensitive to that."}, "notes": ["Only the nearest neighbours are listed, so longer bonds may be left out. In such a compound of Nb, HSE06's gap may be too wide as well as too narrow, and the levels' depths err with it. The edges' error also passes into the formation energies of charged states, and of those with a shallow or localised carrier.", "The remaining notes are on the crystal's structure and ground state.", "In a wide-gap oxide of Ti, V, Nb, Ta, Mo or W, the gap in r²SCAN is typically 0 to 15% below the measured edge of absorption, by our tests."], "caution": "Some of these results are doubtful; see the notes after them.", "values": {"host_band_gap_eV": 5.48, "stable_charges": [3, 2, 1, 0], "further_charges_may_be_stable": true, "transition_levels": [{"charges": "+3/+2", "above_valence_band_eV": 2.55, "below_conduction_band_eV": 2.93}, {"charges": "+2/+1", "above_valence_band_eV": 3.12, "below_conduction_band_eV": 2.36}, {"charges": "+1/0", "above_valence_band_eV": 5.28, "below_conduction_band_eV": 0.2}], "formation_energy_with_fermi_level_at_valence_band_top_eV": {"+3": -8.97, "+2": -6.42, "+1": -3.3, "0": 1.97}, "formation_energy_with_fermi_level_in_mid_gap_eV": -0.94, "growth_for_these_energies": {"favours_the_defect": "most", "chemical_potentials_from_elements_at_0_K_eV": {"Mn": 0.0, "Li": -1.47}, "in_equilibrium_with": ["solid MnO from the Materials Project", "solid LiNbO₂ from the Materials Project"]}, "unpaired_electrons": {"+3": 3, "+2": 4, "+1": 5, "0": null}, "capture_of_a_carrier": {"charge_before": 3, "captures": "electron", "zero_phonon_line_eV": 2.93, "relaxation_energy_eV": 1.34, "mean_phonon_energy_meV": 61, "huang_rhys_factor": 21.8, "classical_barrier_to_nonradiative_capture_eV": 0.47, "emission_peak_if_radiative_eV": 1.59, "emission_width_at_300_K_eV": 0.74}}, "structure": {"cell": {"a": 5.11, "b": 6.009, "c": 5.109, "beta": 108.78}, "sites": [["Li", "2e", 0, 0.0884, 0.25], ["Li", "2e", 0, 0.6283, 0.25], ["Li", "2f", 0.5, 0.8713, 0.25], ["Nb", "2f", 0.5, 0.3416, 0.25], ["O", "4g", 0.257, 0.136, 0.0172], ["O", "4g", 0.2749, 0.3901, 0.4976]], "relaxed_in": "r²SCAN", "starting_structure": "a calculated one from the Open Quantum Materials Database"}, "ground_state": {"method": "r²SCAN", "program": "our DFT code", "energy_above_hull_meV_per_atom": 6, "magnetic_order": "none"}, "notes_on_the_results": {"notes": ["Charges from +6 to 0 were calculated, in a supercell of 96 atoms whose images lie 9.8 Å apart. There, at one mean-value k-point, away from Γ, VASP relaxed 39 defect structures with PBEsol, and then, with r²SCAN, the best at each charge that the defect held. A relaxation stops, often at its first step in the second functional, once it is predicted to gain under 4 meV more in the first or 8 meV in the second, and that gain is counted. One that runs out of steps may have up to 50 meV left. The size correction (after Kumagai and Oba) uses a static permittivity of 15 to 29 by axis. Of three sites it is on the one that is lowest at a charge of +4, by 0.04 and 0.21 eV in PBEsol. Its other charges were started only there, and on another site its levels may differ.", "Aligned by the mean electrostatic potential, HSE06's valence-band top lies 0.76 eV below r²SCAN's, and its conduction-band bottom 0.40 eV above r²SCAN's, whose gap is 4.32 eV with the supercell's settings. Unless it is said below, a deep level stays put while those edges move, so its depth changes by that edge's shift.", "The formation energies and levels are from single points in our DFT code with r²SCAN, at the same k-point, on the structures that VASP relaxed: the perfect cell's and the defect's at charges of +6, +5, +4, +3, +2, +1 and 0. The elements' energies are our DFT code's too, as the chemical potentials are. The structures, the spins, the orbitals that decide which states count and the relaxation that follows a capture are VASP's. So are r²SCAN's own gap and band edges above, and the energy by which the perfect crystal traps a carrier, which therefore compares only roughly with the energies here.", "At a charge of +4, with two unpaired electrons and 79% of the atoms' spin on one Mn, it has 6 O at 1.87 to 1.93 Å, where Li had 6 O at 2.12 Å. At a charge of +3, with three unpaired electrons and 95% of the atoms' spin on one Mn, it has 6 O at 1.90 to 1.93 Å, where Li had 6 O at 2.12 Å. At a charge of +2, with four unpaired electrons and 94% of the atoms' spin on one Mn, it has 6 O at 1.94 to 2.19 Å, where Li had 6 O at 2.12 Å. At a charge of +1, with five unpaired electrons and 92% of the atoms' spin on one Mn, it has 6 O at 2.12 to 2.16 Å, where Li had 6 O at 2.12 Å. At a charge of 0, it has 6 O at 2.05 to 2.08 Å, where Li had 6 O at 2.12 Å.", "At a charge of +3 the defect can capture an electron from the conduction-band bottom, which frees 2.93 eV. The atoms then move, by 2.2 amu^½ Å in mass-weighted distance, and give 1.34 eV to phonons, so the emission peaks at 1.59 eV. Of that relaxation, 0.45 eV is the correction for the cell's size, mostly for the ions' polarisation beyond it. The motion and its forces are only those within the cell. By the forces that set off that motion, the phonons' mean energy is 61 meV, and so the Huang–Rhys factor is 22. That makes the band 0.68 eV wide at half its height in the cold, and 0.74 eV at 300 K. The two states' parabolas cross 0.47 eV up, which is the classical barrier to capture without light. Any error in HSE06's gap passes into these energies. Stiff modes rule the phonons' mean energy, so the Huang–Rhys factor is a lower bound. This isn't the light of a transition within Mn's own d or f shells, which wasn't calculated. The electron is taken from its band's edge, though by this method it first traps itself in this crystal, by 0.81 eV, which would lower the zero-phonon line by as much. In our tests in GaN, this method's emission peaks were 0.15 to 0.9 eV too low.", "Where Mn has a partly filled d or f shell, its levels are less sure, since r²SCAN misplaces such a shell. The spin isn't settled, since with two unpaired electrons the charge of 0 lies only about 0.14 eV higher than with none. No run was made at a negative charge, since the search stops where PBEsol shows no level of the defect's own for more electrons, so such a state isn't ruled out.", "At a charge of +4, but for the move of the valence-band top to HSE06's, holes are bound hardly more deeply than in the perfect crystal, if at all, and may lie on the host. So that charge isn't counted. Whether a charge more positive than +3 is stable isn't known, since that turns on an energy that this method can't give.", "These numbers aren't settled, and are only for information. With the Fermi level at the valence-band top, the formation energy came out at −7.85 eV at a charge of +6, −8.10 eV at +5 and −9.07 eV at +4. Counted from the valence-band top, the runs put the level (+4/+3) at 0.09 eV.", "O₂ is taken as no richer than at 1000 K and 1 bar, and all else is at 0 K. With the Fermi level less than 3.30 eV above the valence-band top its energy is below zero, so it would form until it had pushed the Fermi level back.", "The remaining notes are on the crystal's structure and ground state.", "The crystal lies 6 meV per atom above another structure of this formula, a measured one (COD 2009724) in space group I-43m."]}, "run_times": {"this_property": ["Our DFT code, r²SCAN single point (16 atoms, 60 k-points): 5 s on 4 vCPUs (Intel Xeon).", "Our DFT code, HSE06 single point with band energies (16 atoms, 45 k-points, bands at 6 k-points): 29 s on 16 vCPUs (AMD EPYC).", "Our DFT code, r²SCAN single point with band energies (16 atoms, 144 k-points, bands at 4 k-points): 9 s on 4 vCPUs (Intel Xeon).", "Our DFT code, r²SCAN DFPT Γ-point phonons, permittivity and Born charges with their ground state (16 atoms, 60 k-points, further k-points of its own for the field's response): 24 s on 16 vCPUs (AMD EPYC).", "pydefect, finite-size charge corrections, 41 runs: 2 to 5 s each on 4 vCPUs, summing to 1.7 min.", "Our DFT code, r²SCAN single point, 8 runs (96 atoms, 1 k-point): from 14 s to 1.9 min (spin-polarised, charged cell) on 4 vCPUs (Intel Xeon), summing to 9.4 min.", "Its runs, timed or not, include those on the perfect crystal, and any on an element, but not those behind its hull of competing phases."]}}